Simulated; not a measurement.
{"defect": "Al in place of W", "place": "in the electrode's outer plane at interface 1", "stack": "amorphous SiO₂ between W(110) electrodes with 1.8 more O per nm²", "series": ["The electrode's outermost W site at interface 1, in a stack of amorphous SiO₂ between W(110) electrodes with 1.8 more O per nm², by what takes it", "Al in place of W, in a stack of amorphous SiO₂ between W(110) electrodes with 1.8 more O per nm², by its depth"], "model": "The clean cell has 210 atoms and an area of 114 Å², with sides of 10.4 and 11.0 Å. It repeats the electrode and the oxide with no vacuum, so it's a shorted capacitor with two interfaces, whose outer planes of metal are 19.6 Å apart. The electrode is 5 atomic planes of bcc W(110). It has r²SCAN's lattice. The oxide has 2 O atoms beyond its formula for each interface. The learned potential PET-MAD melted the oxide and cooled it over 19 ps to its bulk's density, with springs that kept the electrode whole, the silica fully bonded and the layers from mixing. r²SCAN took the lowest of 2 such stacks, tried 28 local disturbances on it (none of the last round lowered it by over 0.06 eV), and relaxed its atoms and period. It is one model, and a real interface has many structures. A barrier comes from a straight line through the oxide's inner potentials, extended towards the metal, though in a glass they can bend. ", "method": "Plane-wave PAW DFT, with waves that fade out about a cutoff of 510 eV and end at 561, a shifted 2×2×1 k-mesh and 0.2 eV of Gaussian smearing, extrapolated to none. The meta-GGA r²SCAN relaxed all the atoms. The screened hybrid HSE06, the meta-GGA LAK and the GGA PBEsol are single points on its structures. Each functional's last run had a search for lower electronic states, and a free spin unless a note says otherwise. A hybrid gives the oxide the widest gap of these, and is the least suited to the metal. The learned potential PET-MAD relaxed 11 starts at this site. r²SCAN relaxed 2 of the resulting forms. Before r²SCAN's lowest form was chosen, another learned potential relaxed 64 distortions of the best so far, and r²SCAN relaxed 3 of the new forms that it gave. The lattice is the clean stack's. Every formation energy includes r²SCAN's step to a 4×4×1 mesh, which is +0.12 eV. The oxide's band edges are its bulk's in the same functional, lined up by the potential at its inner atoms. A glass's lie in the tails of its bands. The cell is neutral, so any charge on the defect comes from the electrodes, whose Fermi level sets it. Every value is for this cell's 8.8 × 10¹³ defects per cm², with no correction to a lone defect. Inside the oxide that density favours smaller charges, lowers a positive defect's levels and raises a negative one's. No value has vibrations or temperature.", "known_errors": "Against 10 measured barriers for electrons, in stacks with stoichiometric interfaces, HSE06 was 1.34 eV off on average (42% of their size), mostly too low. That failed our check, as it did no better between like cases than predicting no change. Against 8 measured barriers for electrons, in stacks with oxidised interfaces, HSE06 was 0.80 eV off on average (25% of their size), mostly too low. That failed our check, as it did no better between like cases than predicting no change. A defect's shift of the barrier had the measured sign in 9 of 9 cases in HSE06, as a median over sites, though 7 of those medians were under 0.1 eV. No formation energy or size of a shift was checked. Where this model's barriers differ from a real gate's, a defect inside the oxide can take another charge there, and its energy differs by about its charge times that. In r²SCAN, doubling the cell's area (at one k-point) lowered the formation energies of charged defects inside the oxide by 0.07 to 0.21 eV in HfO₂ (four cases, averaging 3.5% of their mean size) and by 0.4 to 0.5 eV in SiO₂ (three, 23%). It moved two in amorphous Al₂O₃ by −0.1 and +0.7 eV, the second of which had rebuilt the small cell's glass, and two at an interface by up to 0.06 eV. A harder search, from other random starts, agreed within 0.02 eV in 22 of 23 sampled cases, and lowered one O vacancy in a glass by 1.4 eV (23%). Both used only PET-MAD. Further starts from another learned potential lowered 5 of 50 cases by over 0.1 eV, by a median of 0.4 eV (19%) and up to 4.8, and the method says whether this case had those. No search annealed, so a lower form can still be missed, above all in a glass.", "notes": ["In LAK the program warned that some Bader basins are unstable, as they can be in a metal, so those atoms' charges are less sure."], "conventions": "A formation energy exchanges atoms with fcc Al and bcc W. A solid element has its r²SCAN structure and no spin, and a hybrid's energy for a metal is a doubtful zero. Edges and peaks count from the Fermi level, and the near atoms' places from the defect, with z rising through the oxide from interface 1 to 2. The barrier runs from the Fermi level to the oxide's conduction edge. The bands' shift fades towards a far electrode because the two are shorted. The barrier's shift follows that of the bands back to the nearer interface, and a positive one raises the electrode's effective work function.", "the_site_in_the_clean_stack_in_r²SCAN": [{"atom": "W79", "bonds_angstrom": ["O 2.14", "O 2.21", "W 2.69", "W 2.70", "W 2.70", "W 2.71", "W 2.78", "W 3.13", "W 3.18", "W 3.18"], "bader_charge": 0.43}], "formation_energy_eV": {"HSE06": -0.8, "LAK": -0.67, "r²SCAN": -0.69, "PBEsol": -0.61}, "electron_barrier_of_the_clean_interface_eV": {"HSE06": 2.82, "LAK": 2.27, "r²SCAN": 2.51, "PBEsol": 2.14}, "shift_of_that_barrier_eV": {"HSE06": 0.05, "LAK": 0.06, "r²SCAN": 0.05, "PBEsol": 0.05}, "agreement_of_the_functionals": {"formation_energy": "the same sign in all, with a spread of 0.19 eV, or 27% of its mean size", "shift_of_the_barrier": "the same sign in all, with a spread of 0.01 eV"}, "relaxed_structure": {"r²SCAN": {"bonds_angstrom": {"Al211": {"O146": 1.93, "W75": 2.64, "W62": 2.69, "W59": 2.76, "W72": 2.77, "W74": 3.01, "W55": 3.06, "W64": 3.15}}, "largest_move_of_a_host_atom_angstrom": {"within 5 Å": 0.52, "beyond": 0.32}, "near_atoms_angstrom": {"Al211": [0.0, 0.0, 0.0], "O146": [0.8, -1.22, 1.27], "W75": [-0.27, 2.62, -0.1], "W62": [1.16, 0.91, -2.25], "W78": [2.63, -0.79, -0.09], "W59": [-1.26, -1.15, -2.16], "W72": [-2.71, 0.56, 0.0], "O95": [-2.14, -0.52, 1.73], "W80": [0.21, -2.97, -0.02], "W74": [2.32, 1.91, -0.04], "W55": [-1.49, 1.56, -2.18], "W64": [1.39, -1.83, -2.15], "Si107": [1.14, -0.9, 2.87], "W76": [-2.47, -2.15, 0.23], "O108": [-0.1, -0.07, 3.42], "Si197": [-1.69, 0.09, 3.18], "O83": [2.47, -0.03, 2.95]}}}, "other_minima_without_the_electronic_search": {"r²SCAN": [{"eV_higher": 0.34, "bonded_to": "eight W and one O"}, {"eV_higher": 0.55, "bonded_to": "eight W and one O"}, {"eV_higher": 0.79, "bonded_to": "four W and two O"}]}, "electrons": {"HSE06": {"oxide_edges_nearest_the_defect_in_the_clean_stack_eV": {"valence": -4.65, "conduction": 2.82}, "bader_charges": {"Al211": 1.62, "O146": -1.64, "W75": -0.35, "W62": -0.12, "W59": -0.14, "W72": 0.35, "W74": 0.19}, "their_changes_from_the_clean_stack": {"O146": -0.14, "W75": -0.34, "W62": -0.19, "W59": -0.23, "W72": -0.13, "W74": -0.1}, "spin_on_the_near_atoms_muB": 0.0, "shift_of_the_oxide's_bands_eV_by_distance_from_that_interface": {"4 Å": 0.03, "7 Å": 0.03, "10 Å": 0.02, "13 Å": 0.01, "15 Å": 0.0}}, "LAK": {"oxide_edges_nearest_the_defect_in_the_clean_stack_eV": {"valence": -3.95, "conduction": 2.27}, "bader_charges": {"Al211": 1.67, "O146": -1.65, "W75": -0.39, "W62": -0.13, "W59": -0.15, "W72": 0.34, "W74": 0.19}, "their_changes_from_the_clean_stack": {"O146": -0.12, "W75": -0.38, "W62": -0.21, "W59": -0.26, "W72": -0.13, "W74": -0.09}, "spin_on_the_near_atoms_muB": 0.0, "shift_of_the_oxide's_bands_eV_by_distance_from_that_interface": {"4 Å": 0.03, "7 Å": 0.04, "10 Å": 0.03, "13 Å": 0.01, "15 Å": 0.0}}, "r²SCAN": {"oxide_edges_nearest_the_defect_in_the_clean_stack_eV": {"valence": -3.85, "conduction": 2.51}, "bader_charges": {"Al211": 1.64, "O146": -1.64, "W75": -0.36, "W62": -0.13, "W59": -0.15, "W72": 0.34, "W74": 0.19}, "their_changes_from_the_clean_stack": {"O146": -0.14, "W75": -0.34, "W62": -0.2, "W59": -0.24, "W72": -0.13, "W74": -0.09}, "spin_on_the_near_atoms_muB": 0.0, "shift_of_the_oxide's_bands_eV_by_distance_from_that_interface": {"4 Å": 0.03, "7 Å": 0.03, "10 Å": 0.02, "13 Å": 0.01, "15 Å": 0.0}}, "PBEsol": {"oxide_edges_nearest_the_defect_in_the_clean_stack_eV": {"valence": -3.49, "conduction": 2.14}, "bader_charges": {"Al211": 1.49, "O146": -1.59, "W75": -0.3, "W62": -0.11, "W59": -0.12, "W72": 0.35, "W74": 0.18}, "their_changes_from_the_clean_stack": {"O146": -0.15, "W75": -0.28, "W62": -0.17, "W59": -0.2, "W72": -0.12, "W74": -0.09}, "spin_on_the_near_atoms_muB": 0.0, "shift_of_the_oxide's_bands_eV_by_distance_from_that_interface": {"4 Å": 0.03, "7 Å": 0.03, "10 Å": 0.02, "13 Å": 0.01, "15 Å": 0.0}}}, "run_times": ["search of the defect's forms with the learned potential PET-MAD (210 atoms): 159 s on 16 vCPUs (AMD EPYC).", "relaxation with r²SCAN, 7 runs (210 atoms): 64 to 690 s each on 16 vCPUs (AMD EPYC, AMD EPYC 9R45, Intel Xeon, Intel Xeon 6975P-C).", "single point with r²SCAN, 4 runs (210 atoms): 213 to 877 s each on 32 vCPUs (AMD EPYC, AMD EPYC 9755).", "relaxations with a learned potential, and not DFT (210 atoms): 11 s on one shared H100.", "single point with HSE06 (210 atoms): 126 s on one H200.", "single point with HSE06 (210 atoms): 4,085 s on 60 vCPUs (AMD EPYC).", "single point with LAK, 2 runs (210 atoms): 445 to 1,432 s each on 32 vCPUs (AMD EPYC, AMD EPYC 9755).", "single point with PBEsol, 2 runs (210 atoms): 182 to 722 s each on 32 vCPUs (AMD EPYC, AMD EPYC 9755)."]}